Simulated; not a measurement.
{"formula": "Tl2CeSnTe4", "space_group": "P2/m", "property": "altermagnetism and spin splitting", "method": {"name": "r²SCAN+rVV10", "program": "dft", "known_error": "Its classing of a given order agreed with a second analysis for all 137 antiferromagnets in our tests, so it is as sure as the calculated order and structure."}, "notes": ["The values leave out spin–orbit coupling.", "The remaining notes are on the crystal's structure and ground state.", "r²SCAN leaves the 4f electron of trivalent Ce at the Fermi level, which can make an insulator a metal. A partly filled 4f shell has several states in r²SCAN, and a calculation can end in one that is up to 0.1 eV per atom above the lowest.", "r²SCAN+rVV10 can give a metal moments that are too large, or that the real one lacks, and can choose the wrong order."], "values": {"is_altermagnet": false, "largest_spin_moment_within_a_sphere_μB": 0.83}, "structure": {"cell": {"a": 7.959, "b": 4.399, "c": 8.308, "beta": 107.81}, "sites": [["Tl", "1a", 0, 0, 0], ["Tl", "1e", 0.5, 0.5, 0], ["Ce", "1f", 0, 0.5, 0.5], ["Sn", "1g", 0.5, 0, 0.5], ["Te", "2m", 0.2431, 0, 0.723], ["Te", "2n", 0.2599, 0.5, 0.2772]], "relaxed_in": "r²SCAN+rVV10", "starting_structure": "a calculated one from the Alexandria database"}, "ground_state": {"method": "r²SCAN+rVV10", "program": "dft", "energy_above_hull_meV_per_atom": 37, "magnetic_order": "antiferromagnetic"}, "notes_on_the_results": {"notes": ["In the calculated order, spins are parallel out to 4.40 Å, and opposed in all of the Ce–Ce pairs at 7.96 Å and in all at 8.31 Å. The real crystal's pattern can be another.", "It isn't an altermagnet, since a translation takes one spin's atoms to the other's, which makes the two spins' bands the same at every k-point. None of the orders that were searched is one."]}}